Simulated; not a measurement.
{"formula": "TlMnSn2Cl8", "space_group": "P-1", "property": "Bader charges", "method": {"name": "r²SCAN+U+rVV10 (U = 1.7 eV on Mn), with Bader's analysis of the density", "program": "our DFT code", "known_error": "In our tests on over 100 crystals, our DFT code's and VASP's mean charges of an element differed by 0.01 e in the median, and by about 0.3 e at most, in perchlorates, where our DFT code's match a calculation with all the electrons."}, "notes": ["Sites are numbered by element in the order of the structure's list, and are given only where an element's atoms differ by 0.05 e or more.", "A Bader charge is not an oxidation state: in a salt it's usually smaller, and in an alloy it also counts how the atoms share the space.", "Our own script averages the atoms' charges, and gives any maximum of the density on a bond between two like atoms of a non-metal or metalloid to those atoms.", "The values leave out spin–orbit coupling.", "The remaining notes are on the crystal's structure and ground state.", "In our tests on five chlorides and bromides, the gap in r²SCAN with a U was up to 1.5 eV too narrow.", "r²SCAN+U+rVV10 can choose the wrong magnetic order, or give one to a crystal that really has none."], "caution": "The crystal's structure or ground state is in some doubt; see the notes after the results.", "structure": {"cell": {"a": 6.442, "b": 6.36, "c": 8.292, "alpha": 85.69, "beta": 71.48, "gamma": 85.21}, "sites": [["Tl", "1a", 0, 0, 0], ["Mn", "1b", 0, 0, 0.5], ["Sn", "2i", 0.391, 0.4482, 0.265], ["Cl", "2i", 0.0852, 0.276, 0.6239], ["Cl", "2i", 0.2087, 0.7752, 0.6265], ["Cl", "2i", 0.2434, 0.5293, 0.0032], ["Cl", "2i", 0.3554, 0.0588, 0.2226]], "relaxed_in": "r²SCAN+U+rVV10 (U = 1.7 eV on Mn)", "starting_structure": "a calculated one from the Alexandria database"}, "values": {"mean_charges_e": {"Tl": 0.8, "Mn": 1.59, "Sn": 1.35, "Cl": -0.64}, "charges_of_unlike_sites_e": {"Cl1": -0.6, "Cl2": -0.62, "Cl3": -0.65, "Cl4": -0.67}, "mean_basin_volumes_Å3": {"Tl": 31.1, "Mn": 9.7, "Sn": 24.5, "Cl": 28.8}}, "ground_state": {"method": "r²SCAN+U+rVV10", "program": "our DFT code", "energy_above_hull_meV_per_atom": 122, "magnetic_order": "ferromagnetic", "kind_of_order_is_decided_in_this_method": false}, "notes_on_the_results": {"notes": ["The remaining notes are on the crystal's structure and ground state.", "The crystal's relaxation moved far from the starting structure.", "The magnetic order is undecided, since the lowest states are too close to rank with confidence.", "The gap depends on the order: in r²SCAN+U+rVV10 and on the same k-points, another state, with opposed spins and no net moment, has a gap that is 0.06 eV wider."]}, "run_times": {"this_property": ["Our DFT code, r²SCAN+U+rVV10 single point with Bader charges (12 atoms, 120 k-points, spin-polarised): 28 s on 16 vCPUs (AMD EPYC)."]}}